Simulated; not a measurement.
{"title": "AlCl₃(g) + H* → AlCl₂* + HCl(g), at a surface Al atom on H-covered AlN(0001)", "sort": "exchange with a surface group", "process": "epitaxy on AlN from the vapour, or its doping, pretreatment or contamination", "equation": "AlCl₃(g) + H* → AlCl₂* + HCl(g)", "surface": "H-covered AlN(0001): the face that ends in Al. Three top atoms in four bear H. The site is a surface Al atom. In the equation, * marks a group on the surface.", "molecules": ["aluminium trichloride"], "series": [{"series": "exchange with a surface group, as the reaction changes (crystal: AlN; face: (0001); cover of the other sites: H; at a surface Al atom, with one top atom in four uncovered)", "what_changes": "the reaction", "here": "AlCl₃(g) + H* → AlCl₂* + HCl(g)"}, {"series": "exchange with a surface group, as the crystal changes (reaction: AlCl₃(g) + H* → AlCl₂* + HCl(g); face: (0001); cover of the other sites: H)", "what_changes": "the crystal", "here": "AlN, at a surface Al atom, with one top atom in four uncovered"}, {"series": "exchange with a surface group, as the face changes (reaction: AlCl₃(g) + H* → AlCl₂* + HCl(g); crystal: AlN; cover of the other sites: H)", "what_changes": "the face", "here": "(0001), at a surface Al atom, with one top atom in four uncovered"}], "method": {"slab": "The slab has 8 atomic layers, and was built at the bulk's r²SCAN+rVV10 lattice constants. Its lowest two layers are held, as is the underside's ending of H on three dangling bonds in four and BF₃ on the fourth. The top's reconstruction and cover were chosen, and weren't tested against others. For this record DFT relaxed all but the 45 held atoms of the slab's 126 (Al₄₈B₃N₄₈H₁₈F₉), in a periodic cell of 10.75 by 10.75 Å at 120° (1.00 nm²) that is 27.5 Å high.", "dft": "Plane-wave PAW DFT in our DFT code, with a cutoff of 570 eV (around which the plane waves fade out), a 2×2 mesh of k-points shifted from Γ by 0.5 and 0.5 of a step, Gaussian smearing of 0.02 eV and a dipole correction. Each gas is one molecule in a box, at the same cutoff. Structures were converged on r²SCAN+rVV10's own forces, to 0.03 eV/Å unless a doubt says otherwise, by our optimiser, in which a learned potential only chooses the next point. Each energy is then a single point with a search for lower electronic states, magnetic ones included. The values in HSE06-D3(BJ), rev-vdW-DF2, RPBE and ωB97M-V are such single points on r²SCAN+rVV10's structures, and not those methods' own minima or saddles. RPBE has no dispersion term, so can put a state that dispersion binds, as it does a large adsorbed molecule, far too high.", "search": "Paths were searched with the potential PET-MAD (PET-MAD-S 1.6, learned from r²SCAN without spin), with D3(BJ) added. From 1 choice of reacting atoms it relaxed 104 poses with the bonds half made, tried to climb from 10 of them to saddles, and drove the bonds from 10 other starts, and found 10 paths, repeats included. 2 of the lowest paths were then tried in DFT. The record gives one that runs downhill from the gas if there is one, and otherwise the lowest, preferring those without side reactions. Each saddle has a negative curvature in DFT, and was followed down on both sides. A lower path, or another reaction altogether, may exist. Any barrier between the gas and the path's start wasn't searched for in DFT.", "zero_point_terms": "They are harmonic, from the vibrations of 9 atoms at and around the reacting bonds, with all the others held. Each is for r²SCAN+rVV10's own states, and needn't suit a method whose value is between others.", "warnings": "The optimiser's points go through the program's interface for dynamics, which can warn of a trajectory's energy whenever the search jumps to an unrelated structure. A real change of electronic state at a given structure shows against its single point, and is then listed as a doubt."}, "known_errors": ["This sort of step hasn't been checked against measurements. Where 17 of our saddles' energies from the gas were set against experiments, mostly for small molecules on silicon and metals, r²SCAN+rVV10 was off by 0.38 eV on average (70% of their mean size), and too low in 16. On the same structures the error was 0.30 eV (55%) in rev-vdW-DF2, 0.28 eV (51%) in RPBE.", "In 94 random steps of this kind, a second search with two to four times the tries found a path more than 0.1 eV lower, or one with no barrier, in 6, where barriers averaged 1.0 eV. Six slower ones hadn't ended, and neither search can find a mechanism that wasn't among its routes.", "On our structures, mostly of non-metals, VASP's single points repeated 133 of r²SCAN+rVV10's barriers to 0.008 eV on average (1% of their mean size), and 159 reaction energies to 0.012 eV (1%). A finer k-mesh moved such values by under 0.01 eV on average (under 1%), and by 0.17 eV at most.", "Energies are electronic ones, extrapolated to no smearing, with no zero-point, thermal or entropy terms and no spin–orbit coupling. They hold for this slab and coverage, and the slab's size wasn't varied for this case."], "doubts": ["Some of these results are doubtful; see the notes after them."], "reacting_bonds": {"site_and_mechanism": "the molecule's Cl atom bonds to the surface group's H atom, and the rest of the molecule stays on the surface", "bonds_to_form": ["Cl128–H125"], "bonds_to_break": ["Al6–H125"], "pairs_that_the_search_drew_together": ["Al127–Al6"], "bonds_free_to_break_or_stay": ["Al127–Cl128"]}, "outcome": "One saddle was found on the path.", "values": [{"quantity": "barrier", "definition": "The energy of the saddle less that of the adsorbed complex. The path itself starts 0.95 eV above the latter, and no barrier between those two was calculated.", "eV": {"r²SCAN+rVV10": 2.93, "HSE06-D3(BJ)": 2.84, "rev-vdW-DF2": 2.69, "RPBE": 2.39, "ωB97M-V": 3.21}, "agreement": "The slab's 4 methods with dispersion span 0.52 eV, or 18% of r²SCAN+rVV10's value.", "zero_point_term_to_add_eV": {"r²SCAN+rVV10": -0.11}}, {"quantity": "saddle's energy from the gas", "definition": "The energy of the saddle less that of the reactants apart. It's negative where the saddle lies below the gas's level.", "eV": {"r²SCAN+rVV10": -0.17, "HSE06-D3(BJ)": -0.49, "rev-vdW-DF2": -0.1, "RPBE": 0.75, "ωB97M-V": 0.07}, "agreement": "The slab's 4 methods with dispersion disagree on the sign, and span 0.56 eV, or 329% of r²SCAN+rVV10's value. RPBE, without dispersion, has the opposite sign to r²SCAN+rVV10.", "zero_point_term_to_add_eV": {"r²SCAN+rVV10": -0.04}}, {"quantity": "reverse barrier", "definition": "The energy of the saddle less that of the path's end.", "eV": {"r²SCAN+rVV10": 0.56, "HSE06-D3(BJ)": 0.62, "rev-vdW-DF2": 0.59, "RPBE": 0.59, "ωB97M-V": 0.72}, "agreement": "The slab's 4 methods with dispersion span 0.16 eV, or 29% of r²SCAN+rVV10's value.", "zero_point_term_to_add_eV": {"r²SCAN+rVV10": -0.06}}, {"quantity": "adsorption energy", "definition": "The energy of the adsorbed complex less that of the reactants apart. It's negative where the gas binds. The value includes a change of the surface's own, in which Al4–H119 parted. Only places near the reacting sites were searched.", "eV": {"r²SCAN+rVV10": -3.11, "HSE06-D3(BJ)": -3.33, "rev-vdW-DF2": -2.79, "RPBE": -1.64, "ωB97M-V": -3.14}, "agreement": "The slab's 4 methods with dispersion agree on the sign, and span 0.54 eV, or 17% of r²SCAN+rVV10's value. RPBE, without dispersion, has the same sign as r²SCAN+rVV10.", "zero_point_term_to_add_eV": {"r²SCAN+rVV10": 0.07}}, {"quantity": "reaction energy", "definition": "The energy of the products apart less that of the reactants apart. It's negative where the step releases energy. The surface after was relaxed from this path's end, and may not be in its lowest form.", "eV": {"r²SCAN+rVV10": -0.39, "HSE06-D3(BJ)": -0.76, "rev-vdW-DF2": -0.39, "RPBE": 0.1, "ωB97M-V": -0.4}, "agreement": "The slab's 4 methods with dispersion agree on the sign, and span 0.37 eV, or 95% of r²SCAN+rVV10's value. RPBE, without dispersion, has the opposite sign to r²SCAN+rVV10.", "zero_point_term_to_add_eV": {"r²SCAN+rVV10": -0.02}}, {"quantity": "reaction energy before anything leaves", "definition": "The energy of the path's end less that of the reactants apart.", "eV": {"r²SCAN+rVV10": -0.73, "HSE06-D3(BJ)": -1.11, "rev-vdW-DF2": -0.69, "RPBE": 0.16, "ωB97M-V": -0.65}, "agreement": "The slab's 4 methods with dispersion agree on the sign, and span 0.46 eV, or 63% of r²SCAN+rVV10's value. RPBE, without dispersion, has the opposite sign to r²SCAN+rVV10.", "zero_point_term_to_add_eV": {"r²SCAN+rVV10": 0.02}}, {"quantity": "desorption energy of what leaves", "definition": "The energy of the products apart less that of the path's end. It includes the surface's relaxation afterwards, and no barrier to it was searched for.", "eV": {"r²SCAN+rVV10": 0.34, "HSE06-D3(BJ)": 0.35, "rev-vdW-DF2": 0.29, "RPBE": -0.06, "ωB97M-V": 0.25}, "agreement": "The slab's 4 methods with dispersion agree on the sign, and span 0.10 eV, or 29% of r²SCAN+rVV10's value. RPBE, without dispersion, has the opposite sign to r²SCAN+rVV10.", "zero_point_term_to_add_eV": {"r²SCAN+rVV10": -0.04}}], "rate_constants": {"about": "log₁₀ of rates in s⁻¹ over one saddle at one site, by harmonic transition-state theory. Each takes its method's energies, and r²SCAN+rVV10's quantum vibrations of the atoms that the zero-point terms cover, with those under 50 cm⁻¹ raised to that. The spread is that of the methods with dispersion. It isn't the whole error, since tunnelling, other paths, anharmonic motion and the other atoms' entropy are left out. None is given where a barrier is too low for the theory, or from a molecule that the method binds by under 3kT. They haven't been checked against measurements, and aren't rates of growth or etching.", "tables": [{"of": "From the gas over the saddle. It's for a free site and an ideal gas at 1 Torr, and holds while adsorbed molecules mostly desorb again. None is given where they would mostly fill the site.", "rates": [{"celsius": 1100, "log10_per_second": {"r²SCAN+rVV10": 2.0, "HSE06-D3(BJ)": 3.2, "rev-vdW-DF2": 1.8, "RPBE": -1.4, "ωB97M-V": 1.1}, "spread_in_decades": 2.1}, {"celsius": 1350, "log10_per_second": {"r²SCAN+rVV10": 2.1, "HSE06-D3(BJ)": 3.0, "rev-vdW-DF2": 1.8, "RPBE": -0.8, "ωB97M-V": 1.3}, "spread_in_decades": 1.7}, {"celsius": 1600, "log10_per_second": {"r²SCAN+rVV10": 2.1, "HSE06-D3(BJ)": 3.0, "rev-vdW-DF2": 1.9, "RPBE": -0.4, "ωB97M-V": 1.5}, "spread_in_decades": 1.5}]}, {"of": "From the adsorbed complex over the saddle. The molecule can desorb instead, so this doesn't rank gases by how readily they react.", "rates": [{"celsius": 1100, "log10_per_second": {"r²SCAN+rVV10": 3.3, "HSE06-D3(BJ)": 3.7, "rev-vdW-DF2": 4.2, "RPBE": 5.3, "ωB97M-V": 2.3}, "spread_in_decades": 1.9}, {"celsius": 1350, "log10_per_second": {"r²SCAN+rVV10": 5.0, "HSE06-D3(BJ)": 5.2, "rev-vdW-DF2": 5.7, "RPBE": 6.6, "ωB97M-V": 4.1}, "spread_in_decades": 1.6}, {"celsius": 1600, "log10_per_second": {"r²SCAN+rVV10": 6.2, "HSE06-D3(BJ)": 6.4, "rev-vdW-DF2": 6.8, "RPBE": 7.6, "ωB97M-V": 5.4}, "spread_in_decades": 1.4}]}]}, "states": {"about": "All of these are r²SCAN+rVV10's, unless a key names another method. An atom's number is its place in the cell, and a bonded neighbour is any atom within about 1.3 times the sum of the covalent radii, which at a saddle can be a mere contact. Energies count from the surface before the step, with any arriving gas far away. An imaginary wavenumber is from DFT's curvature along a direction that the optimiser's model gave, so its size is a lower limit. Stiff vibrations are the harmonic ones above 1300 cm⁻¹, of the atoms around the reacting bonds alone. Bader's charges are left out where their basins were doubtful, and on a slab with covalent bonds between like atoms, where their signs can mislead. Löwdin's are on another scale, and are too positive by the electrons that their orbitals miss, as their mean shows. A slab's gap and edges are those of the whole thin slab at its k-points, surface states and underside included, so they aren't the material's own. Those points omit Γ, so they can overstate even the slab's gap, and serve only to compare states. Where a molecule has no bound empty level, its LUMO is a state of its box. The dipole is the whole cell's, and is positive where its positive end is on top.", "in_order": [{"state": "the surface before the step", "is": "a minimum", "lengths_Å": {"Al6–H125": 1.58}, "stiff_vibrations_per_cm": [1946], "bonded_neighbours_Å": {"Al6": "H125 1.58, N17 1.91, N16 1.93, N20 1.93", "H125": "Al6 1.58"}, "bader_charges_e": {"Al6": 2.44, "H125": -0.74}, "loewdin_charges_e": {"Al6": 0.92, "H125": -0.16, "mean of all atoms": 0.03}, "gap_eV": {"r²SCAN+rVV10": 4.08, "HSE06-D3(BJ)": 4.86}, "band_edges_from_the_vacuum_eV": {"r²SCAN+rVV10": {"highest_filled": -8.15, "lowest_empty": -4.07}, "HSE06-D3(BJ)": {"highest_filled": -8.65, "lowest_empty": -3.79}}, "dipole_e_Å": -0.35}, {"state": "the arriving gas", "is": "a molecule of AlCl₃", "lengths_Å": {"Al127–Cl128": 2.07}, "bonded_neighbours_Å": {"Al127": "Cl129 2.07, Cl130 2.07, Cl128 2.07", "Cl128": "Al127 2.07"}, "bader_charges_e": {"Al127": 2.44, "Cl128": -0.81}, "loewdin_charges_e": {"Al127": 1.07, "Cl128": -0.28, "mean of all atoms": 0.06}, "homo_lumo_gap_eV": {"r²SCAN+rVV10": 6.51, "HSE06-D3(BJ)": 7.14}}, {"state": "the adsorbed complex", "is": "a minimum off the path, the lowest that was found with the gas whole, which may lie at another site", "energy_eV": -3.11, "lengths_Å": {"Al127–Cl128": 2.2, "Al127–H125": 1.65, "Cl129–Al1": 2.32}, "stiff_vibrations_per_cm": [1900], "bonded_neighbours_Å": {"Al1": "N23 1.85, N13 1.85, N16 1.89, Cl129 2.32", "H125": "Al127 1.65, Al6 1.73", "Al127": "H125 1.65, Cl130 2.06, Cl129 2.19, Cl128 2.20", "Cl128": "Al127 2.20, Al4 2.32", "Cl129": "Al127 2.19, Al1 2.32"}, "bader_charges_e": {"Al1": 2.49, "H125": -0.82, "Al127": 2.45, "Cl128": -0.85, "Cl129": -0.85, "sum over the atoms from the gas": -0.05}, "loewdin_charges_e": {"Al1": 1.07, "H125": -0.22, "Al127": 0.98, "Cl128": -0.09, "Cl129": -0.09, "mean of all atoms": 0.03}, "gap_eV": {"r²SCAN+rVV10": 4.17, "HSE06-D3(BJ)": 4.97}, "dipole_e_Å": 0.03, "other_bonds_since_the_reactants": "Al1–Cl129, Al4–Cl128, Al5–H119 and H125–Al127 formed, and Al4–H119 parted"}, {"state": "the path's start", "is": "a minimum", "energy_eV": -2.15, "lengths_Å": {"Cl128–H125": 3.08, "Al6–H125": 1.7, "Al127–Al6": 3.3, "Al127–Cl128": 2.07}, "other_bonds_since_the_reactants": "Al10–Cl130 and H125–Al127 formed"}, {"state": "the saddle", "is": "a saddle", "energy_eV": -0.17, "lengths_Å": {"Cl128–H125": 1.45, "Al6–H125": 2.33, "Al127–Al6": 2.73, "Al127–Cl128": 2.49}, "angles_deg": {"Al6–H125–Cl128": 170, "Al127–Cl128–H125": 50}, "imaginary_wavenumber_per_cm": 442, "stiff_vibrations_per_cm": [1435], "bonded_neighbours_Å": {"Al6": "N17 1.91, N20 1.92, N16 1.93, Al127 2.73", "H125": "Cl128 1.45, Al127 1.92", "Al127": "H120 1.85, H125 1.92, Cl129 2.09, Cl130 2.34, Cl128 2.49, Al6 2.73", "Cl128": "H125 1.45, Al127 2.49"}, "loewdin_charges_e": {"Al6": 0.76, "H125": 0.16, "Al127": 0.71, "Cl128": -0.14, "mean of all atoms": 0.03}, "gap_eV": {"r²SCAN+rVV10": 3.04, "HSE06-D3(BJ)": 3.65}, "dipole_e_Å": -0.32, "other_bonds_since_the_reactants": "Al10–Cl130 and H120–Al127 formed"}, {"state": "the path's end", "is": "a minimum", "energy_eV": -0.73, "lengths_Å": {"Cl128–H125": 1.35, "Al6–H125": 3.46, "Al127–Al6": 2.57, "Al127–Cl128": 2.59}, "stiff_vibrations_per_cm": [2086], "bonded_neighbours_Å": {"Al6": "N17 1.91, N20 1.93, N16 1.94, Al127 2.57", "H125": "Cl128 1.35", "Al127": "Cl129 2.10, Cl130 2.40, Cl128 2.59, Al6 2.57", "Cl128": "H125 1.35, Al127 2.59"}, "loewdin_charges_e": {"Al6": 0.73, "H125": 0.25, "Al127": 0.6, "Cl128": -0.06, "mean of all atoms": 0.03}, "gap_eV": {"r²SCAN+rVV10": 2.97, "HSE06-D3(BJ)": 3.64}, "dipole_e_Å": -0.24, "other_bonds_since_the_reactants": "Al10–Cl130 formed"}, {"state": "the surface after the step", "is": "a minimum", "lengths_Å": {"Al127–Al6": 2.55}, "bonded_neighbours_Å": {"Al6": "N20 1.92, N17 1.92, N16 1.93, Al127 2.55", "Al127": "H120 1.85, Cl129 2.08, Cl130 2.38, Al6 2.55"}, "loewdin_charges_e": {"Al6": 0.75, "Al127": 0.64, "mean of all atoms": 0.03}, "gap_eV": {"r²SCAN+rVV10": 3.1, "HSE06-D3(BJ)": 3.75}, "band_edges_from_the_vacuum_eV": {"r²SCAN+rVV10": {"highest_filled": -7.06, "lowest_empty": -3.96}, "HSE06-D3(BJ)": {"highest_filled": -7.45, "lowest_empty": -3.7}}, "dipole_e_Å": -0.27, "other_bonds_since_the_reactants": "Al10–Cl130 and H120–Al127 formed"}, {"state": "the leaving gas", "is": "a molecule of HCl", "lengths_Å": {"Cl128–H125": 1.28}, "stiff_vibrations_per_cm": [2969], "bonded_neighbours_Å": {"H125": "Cl128 1.28", "Cl128": "H125 1.28"}, "bader_charges_e": {"H125": 0.29, "Cl128": -0.29}, "loewdin_charges_e": {"H125": 0.28, "Cl128": -0.19, "mean of all atoms": 0.05}, "homo_lumo_gap_eV": {"r²SCAN+rVV10": 7.77, "HSE06-D3(BJ)": 8.29}}]}, "structures": {"about": "Positions in Å of the reacting groups and the atoms that hold them, with the vacuum along +z. The slab is periodic in its plane, so two bonded atoms may be printed a cell apart. The minima and saddles are r²SCAN+rVV10's.", "the path's start": "Al6 3.57 3.12 16.03; Al10 3.58 6.20 16.04; N16 4.47 1.56 15.48; N17 1.80 3.11 15.46; N20 4.48 4.65 15.48; H120 0.88 4.60 17.71; H125 3.57 3.15 17.73; Al127 3.56 4.02 19.20; Cl128 5.33 3.62 20.22; Cl129 1.80 3.69 20.24; Cl130 3.60 6.13 18.32", "the saddle": "Al6 3.54 3.13 16.17; Al10 3.59 6.20 16.06; N16 4.47 1.57 15.50; N17 1.79 3.09 15.41; N20 4.48 4.65 15.48; H120 1.12 4.55 17.66; H125 4.22 2.96 18.39; Al127 2.61 3.99 18.59; Cl128 4.61 3.11 19.78; Cl129 1.35 3.85 20.25; Cl130 3.51 6.13 18.31", "the path's end": "Al6 3.53 3.13 16.15; Al10 3.59 6.20 16.07; N16 4.47 1.57 15.49; N17 1.78 3.09 15.39; N20 4.49 4.65 15.47; H120 1.12 4.50 17.71; H125 5.63 2.36 18.79; Al127 2.92 3.81 18.55; Cl128 4.98 2.91 19.83; Cl129 1.83 3.75 20.34; Cl130 3.60 6.10 18.31"}, "notes_on_the_results": {"doubts": ["The path's start lies 0.95 eV above the adsorbed complex. No path up to it was converged, so a higher saddle may lie there. Or a much easier way may start from that complex.", "Another proposed path, which might be lower, came to nothing in DFT. It reacted in another way first.", "In the adsorbed complex, from which the barrier counts, the gas is bonded to Al1 and Al4 and not to the reacting site. By the saddle that hold has given way to Al10–Cl130, and the value includes that change."]}, "run_times": ["relaxations with the learned potential PET-MAD and D3(BJ) (126 atoms): 29 s on 8 vCPUs (Intel Xeon).", "search for the step's paths with the learned potential PET-MAD and D3(BJ) (130 atoms): 1,595 s on 16 vCPUs (AMD EPYC).", "r²SCAN+rVV10 relaxation in our DFT code, with the learned potential PET-MAD choosing the steps, 3 runs (126 to 130 atoms): 48 to 121 s each on 16 vCPUs (AMD EPYC, AMD EPYC 9755).", "r²SCAN+rVV10 single point in our DFT code, with a search for lower electronic states, 6 runs (126 to 130 atoms): 72 to 270 s each on 16 vCPUs (AMD EPYC, Intel Xeon).", "r²SCAN+rVV10 relaxation of a molecule in our DFT code, with the learned potential PET-MAD choosing the steps, 2 runs (2 to 4 atoms): 26 to 28 s each on 8 vCPUs (Intel Xeon).", "r²SCAN+rVV10 single point of a molecule in our DFT code, with a search for lower electronic states, 2 runs (2 to 4 atoms): 28 to 38 s each on 8 vCPUs (Intel Xeon).", "r²SCAN+rVV10 search for saddles and their ends in our DFT code, with the learned potential PET-MAD choosing the steps (130 atoms): 3,932 s on 16 vCPUs (AMD EPYC 9755).", "rev-vdW-DF2 single point of a molecule in our DFT code, with a search for lower electronic states, 2 runs (2 to 4 atoms): 24 to 29 s each on 8 vCPUs (AMD EPYC 9755, Intel Xeon).", "RPBE single point of a molecule in our DFT code, with a search for lower electronic states, 2 runs (2 to 4 atoms): 6 to 13 s each on 8 vCPUs (AMD EPYC, AMD EPYC 9755).", "HSE06-D3(BJ) single point of a molecule in our DFT code, with a search for lower electronic states, 2 runs (2 to 4 atoms): 20 to 22 s each on 8 vCPUs (AMD EPYC 9755, Intel Xeon).", "ωB97M-V single point of a molecule in our DFT code, with a search for lower electronic states, 2 runs (2 to 4 atoms): 32 to 87 s each on 8 vCPUs (AMD EPYC, AMD EPYC 9755).", "rev-vdW-DF2 single point in our DFT code, with a search for lower electronic states (126 atoms): 51 s on 16 vCPUs (AMD EPYC).", "RPBE single point in our DFT code, with a search for lower electronic states (126 atoms): 41 s on 16 vCPUs (AMD EPYC).", "HSE06-D3(BJ) single point in our DFT code, with a search for lower electronic states (126 atoms): 20 s on one H200.", "ωB97M-V single point in our DFT code, with a search for lower electronic states (126 atoms): 5,198 s on 16 vCPUs (Intel Xeon).", "rev-vdW-DF2 single points on 4 structures in our DFT code, with a search for lower electronic states (130 atoms): 290 s on 16 vCPUs (AMD EPYC).", "RPBE single points on 4 structures in our DFT code, with a search for lower electronic states (130 atoms): 676 s on 16 vCPUs (Intel Xeon).", "HSE06-D3(BJ) single points on 4 structures in our DFT code, with a search for lower electronic states (130 atoms): 4,843 s on 16 vCPUs (Intel Xeon).", "ωB97M-V single points on 4 structures in our DFT code, with a search for lower electronic states (130 atoms): 10,898 s on 16 vCPUs (Intel Xeon 6975P-C).", "r²SCAN+rVV10 force constants by finite differences in our DFT code, 5 runs (126 to 130 atoms): 237 to 2,890 s each on 16 vCPUs (AMD EPYC, Intel Xeon).", "r²SCAN+rVV10 force constants by finite differences in our DFT code, 2 runs (2 to 4 atoms): 27 to 107 s each on 8 vCPUs (AMD EPYC, Intel Xeon)."]}